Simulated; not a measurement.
{"formula": "Sc2NbCo5Si2", "space_group": "P4/mbm", "property": "plasma frequency and Fermi velocity", "method": {"name": "r²SCAN", "program": "The DFT code and BoltzTraP2 26.3.1", "known_error": "In our tests on 28 metals, its plasma frequencies missed the measured ones by 13% in the median and were mostly too high, most of all in the magnets Fe and FeSn, at 1.7 and 2.6 times the measured."}, "notes": ["BoltzTraP2 interpolated the bands from 210 irreducible k-points. The sums over the Fermi surface are at 300 K, without spin–orbit coupling. The plasma frequency is Drude's, unscreened. All electrons are taken to have one mean free path λ, which isn't calculated. Correlations that make electrons heavier are left out.", "These are the figures of the magnetic order that is given, and can change much with that order.", "The remaining notes are on the crystal's structure and ground state.", "r²SCAN puts the magnetic metals Cr, Fe and Co too low in energy beside many of their compounds, so one that has been made can seem unstable, most of all where that element is among its competing phases.", "r²SCAN can give a metal moments that are too large, or that the real one lacks, and can choose the wrong order."], "caution": "The crystal's structure or ground state is in some doubt; see the notes after the results.", "values": {"plasma_frequency_eV": 2.55, "rms_fermi_velocity_1e5_m_per_s": 3.15, "resistivity_times_mean_free_path_1e-16_ohm_m2": 25.6, "lowest_plasma_frequency_eV": 1.71, "highest_plasma_frequency_eV": 3.71, "resistivity_times_mean_free_path_along_best_axis_1e-16_ohm_m2": 13.3, "resistivity_times_mean_free_path_along_worst_axis_1e-16_ohm_m2": 47.7, "spin_polarisation_of_current_percent": 64}, "structure": {"cell": {"a": 9.253, "c": 3.187}, "sites": [["Sc", "4g", 0.1747, 0.6747, 0], ["Nb", "2a", 0, 0, 0], ["Co", "2c", 0, 0.5, 0.5], ["Co", "8j", 0.0623, 0.2105, 0.5], ["Si", "4g", 0.3784, 0.8784, 0]], "relaxed_in": "r²SCAN", "starting_structure": "a calculated one from the Alexandria database"}, "ground_state": {"method": "r²SCAN", "program": "dft", "energy_above_hull_meV_per_atom": 82, "magnetic_order": "ferromagnetic", "kind_of_order_is_decided_in_this_method": false}, "notes_on_the_results": {"notes": ["The plasma frequency is 1.71 eV in the ab plane and 3.71 along c, with a root mean square of 2.55.", "The resistivity times λ is 47.7 × 10⁻¹⁶ Ω m² in the ab plane and 13.3 along c, with a harmonic mean of 25.6.", "The mean plasma frequency is 2.31 eV for the majority spin and 1.08 eV for the minority spin, which add in squares. In these sums the two spins have 0.30 and 0.04 states per eV and atom, with root-mean-square velocities of 3.03 and 3.95 × 10⁵ m/s. With one relaxation time, the current's spin polarisation is 64%, in favour of the majority spin.", "The remaining notes are on the crystal's structure and ground state.", "The magnetic order is undecided, since the lowest states are too close to rank with confidence."]}, "run_times": {"this_property": ["r²SCAN single point with band energies, 7 runs (20 atoms, 324 k-points, spin-polarised): from 37 s (bands at 45 k-points) to 97 s (bands at 160 k-points) on 16 vCPUs (Intel Xeon), summing to 8.9 min.", "BoltzTraP2, band interpolation and Boltzmann transport, 3 runs (20 atoms, 18 bands): from 3 s (45 irreducible k-points) to 5 s (210 irreducible k-points) on 4 vCPUs (AMD EPYC), summing to 12 s.", "Together these used 2.4 vCPU-hours."]}}